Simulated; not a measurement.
{"formula": "La6MoO12", "space_group": "R-3", "property": "point defect", "of": {"defect": "La on Mo's site"}, "method": {"name": "HSE06 supercell at one k-point, with the atoms held where r²SCAN left them after a search in PBEsol, and corrected for its size", "program": "VASP 6.6.1, with our DFT code for the band gap and the permittivities, and pydefect 0.10.1 for the correction", "known_error": "This sort of defect wasn't checked systematically, but donors' levels deeper than 0.1 eV were 0.3 eV from measured ones on average, and anion vacancies' 0.5 eV; it binds localised holes less deeply than our study in r²SCAN, by up to 2 eV in the widest gaps."}, "notes": ["Charges from +1 to −3 were calculated, in a supercell of 57 atoms whose images lie 9.9 Å apart. There, at one mean-value k-point, away from Γ, VASP relaxed 17 defect structures with PBEsol, and then, with r²SCAN, the best at each charge that the defect held. A relaxation stops, often at its first step in the second functional, once it is predicted to gain under 4 meV more in the first or 8 meV in the second, and that gain is counted. One that runs out of steps may have up to 50 meV left. The size correction (after Kumagai and Oba) uses a static permittivity of 22 to 36 by axis.", "This La has no valence electron left to give once the defect's charge is −3, so at −1 the further holes are on the host's atoms. Only the nearest neighbours are listed, so longer bonds may be left out.", "In such a compound of Mo, HSE06's gap may be too wide as well as too narrow, and the levels' depths err with it.", "The remaining notes are on the crystal's structure and ground state.", "The gap in r²SCAN is typically 20 to 30% too narrow, by our tests."], "caution": "Some of these results are doubtful; see the notes after them.", "structure": {"cell": {"a": 10.294, "c": 9.939}, "sites": [["La", "18f", 0.0482, 0.2566, 0.6486], ["Mo", "3a", 0, 0, 0], ["O", "18f", 0.0375, 0.2277, 0.4046], ["O", "18f", 0.0403, 0.1754, 0.8939]], "relaxed_in": "r²SCAN", "starting_structure": "a calculated one from the Alexandria database"}, "values": {"host_band_gap_eV": 3.72, "stable_charges": [0, -1, -3], "further_charges_may_be_stable": true, "transition_levels": [{"charges": "0/-1", "above_valence_band_eV": null, "below_conduction_band_eV": null}, {"charges": "-1/-3", "above_valence_band_eV": 0.84, "below_conduction_band_eV": 2.88}]}, "ground_state": {"method": "r²SCAN", "program": "our DFT code", "energy_above_hull_meV_per_atom": 8, "magnetic_order": "none"}, "notes_on_the_results": {"notes": ["VASP then ran HSE06 on three of the defect's structures and on the perfect cell, with the atoms held. Those are the states that were stable in r²SCAN or might become so, with any other spin that lay lowest in PBEsol but that neither of the two could hold, and the hybrid hasn't tested any other charge. The valence-band top is the perfect cell's highest level, moved by r²SCAN's step from its k-point to the true top, and the gap of 3.7 eV is HSE06's by our DFT code.", "As the Fermi level rises through the gap, the defect's charge goes from 0 to −1, then −3. (0/−1) isn't settled: at a charge of 0, its hole might trap itself in so polar a crystal, and no distortion that would trap it was calculated. (−1/−3) lies 0.84 eV above the valence-band top and 2.88 eV below the conduction-band bottom. It takes more than one electron at once (negative U), and there the charge −2 lies 0.11 eV higher. It isn't known whether the defect can turn positive.", "Counting from the valence-band top, the study from r²SCAN's energies, in the same gap, has (0/−1) not settled; (−1/−2) unsettled at 0.45 eV; (−2/−3) at 0.96 eV. That study's energy at a charge of −2 isn't plain r²SCAN's, whose self-interaction tends to spread a carrier. The trapped hole's energy is taken from its orbital, as calculated in the same structure without that carrier.", "At a charge of −3, it has 6 O at 2.39 Å, where Mo had 6 O at 1.95 Å. At a charge of −1, it has 6 O at 2.26 to 2.41 Å, where Mo had 6 O at 1.95 Å, and lies 0.3 Å off the site, and 2 O atoms have moved 0.7 to 0.8 Å off their sites, and two O have formed a bond of 1.51 Å.", "With self-interaction taken out, the study in r²SCAN traps a hole 0.96 eV from the valence-band top, at a charge of −2. Methods can differ by half an eV or more on such a carrier, even on one structure.", "At a charge of −1 at least one starting structure didn't settle, or rearranged the whole cell, and is left out. Where La has a partly filled d or f shell, its levels are less sure, since its structures and spins come from semilocal functionals, and a hybrid too can misplace such a shell."]}, "run_times": {"this_property": ["Our DFT code, r²SCAN single point (19 atoms, 54 k-points): 9 s on 4 vCPUs (Intel Xeon 6975P-C).", "Our DFT code, HSE06 single point with band energies (19 atoms, 54 k-points, bands at 2 k-points): 2.5 min on 16 vCPUs (AMD EPYC).", "Our DFT code, r²SCAN single point with band energies (19 atoms, 81 k-points, bands at 4 k-points): 19 s on 4 vCPUs (Intel Xeon Platinum 8488C).", "Our DFT code, r²SCAN DFPT Γ-point phonons, permittivity and Born charges with their ground state (19 atoms, 54 k-points, further k-points of its own for the field's response): 2.0 min on 4 vCPUs (Intel Xeon 6975P-C).", "pydefect, finite-size charge corrections, 27 runs: 2 to 5 s each on 4 vCPUs (AMD EPYC), summing to 76 s.", "Its runs, timed or not, include those on the perfect crystal, and the semilocal search for the defect's structures."]}}